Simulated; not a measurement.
{"formula": "LaRhO3", "space_group": "Imma", "property": "Bader charges", "method": {"name": "r²SCAN, with Bader's analysis of the density", "program": "our DFT code", "known_error": "In our tests on over 100 crystals, our DFT code's and VASP's mean charges of an element differed by 0.01 e in the median, and by about 0.3 e at most, in perchlorates, where our DFT code's match a calculation with all the electrons."}, "notes": ["A Bader charge is not an oxidation state: in a salt it's usually smaller, and in an alloy it also counts how the atoms share the space.", "Our own script averages the atoms' charges, and gives any maximum of the density on a bond between two like atoms of a non-metal or metalloid to those atoms."], "caution": "The crystal's structure or ground state is in some doubt; see the notes after the results.", "structure": {"cell": {"a": 5.487, "b": 7.934, "c": 5.729}, "sites": [["La", "4e", 0, 0.25, 0.4897], ["Rh", "4a", 0, 0, 0], ["O", "4e", 0, 0.25, 0.9008], ["O", "8g", 0.25, 0.0609, 0.25]], "relaxed_in": "r²SCAN", "starting_structure": "a calculated one from the Alexandria database"}, "values": {"mean_charges_e": {"La": 2.15, "Rh": 1.34, "O": -1.16}, "mean_basin_volumes_Å3": {"La": 17.6, "Rh": 11.5, "O": 11.1}}, "ground_state": {"method": "r²SCAN", "program": "our DFT code", "energy_above_hull_meV_per_atom": 27, "magnetic_order": "none"}, "notes_on_the_results": {"notes": ["The remaining notes are on the crystal's structure and ground state.", "The crystal's relaxation began in space group C2/c with 20 atoms in the primitive cell, and ended within 0.03 Å of the higher symmetry of space group Imma.", "The crystal lies 27 meV per atom above another structure of this formula, a measured one (COD 4511446) in space group Pnma.", "In our tests on compounds of Rh, Ir, Pd, Pt or Au with oxygen or a halogen, so narrow a gap in r²SCAN was typically 45 to 65% narrower than HSE06's, which may itself be too wide."]}, "run_times": {"this_property": ["Our DFT code, r²SCAN single point with Bader charges (10 atoms, 300 k-points): 13 s on 4 vCPUs (AMD EPYC)."]}}